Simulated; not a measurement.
{"formula": "Ti4CuSnC2", "space_group": "P-6m2", "property": "orbital make-up of the electronic states", "method": {"name": "r²SCAN, with Löwdin's projections of the states", "program": "our DFT code", "known_error": "In our tests on 61 crystals, our DFT code and VASP agreed within 0.05 eV on a centre and 1 point on a share nine times in ten, but another choice of orbitals often changes a share by 10 to 60% of itself, and typically moves a centre by 0.1 eV, or by 0.3 for an early metal's d and 0.7 for a metal's p."}, "notes": ["Our DFT code projects the states on free atoms' orbitals, made orthogonal by Löwdin's method, and our own script averages over energy, so counts and shares are approximate.", "A shell's centre is the mean energy of the middle 80% of its filled states, over all its element's atoms, and its marks are the means around their 10% and 90% points. Its count includes its share of the bonds, so a formally empty shell has one too.", "Energies are from the Fermi level, and states are counted down to −12 eV, or −17 for Ti 3d, Sn 5s, Sn 5p and C 2p. A shell may have gaps between its marks, so its centre is a mean and needn't be a level. Weight in a distant band can pull a mark far out, and the centre too.", "Densities of states are of both spins, and are converged to about 5%, except beside narrow peaks and in dips. Those at the Fermi level are averaged over about 0.1 eV, so beside a steep edge they take in its tail.", "The rest of the states lies in shells that aren't named, such as most elements' outer s, or in no orbital, as between the atoms. Most metals' empty p shells aren't projected on, so their neighbours' counts and shares take in part of that weight.", "These states are calculated without spin–orbit coupling, which would split Sn 5p."], "caution": "The crystal's structure or ground state is in some doubt; see the notes after the results.", "values": {"filled_shells": {"Ti 3d": {"electrons_per_atom": 2.8, "centre_eV": -2.42, "lower_mark_eV": -6.4, "upper_mark_eV": -0.3}, "Cu 3d": {"electrons_per_atom": 9.7, "centre_eV": -3.08, "lower_mark_eV": -3.7, "upper_mark_eV": -2.4}, "Sn 5s": {"electrons_per_atom": 1.4, "centre_eV": -7.81, "lower_mark_eV": -11.0, "upper_mark_eV": -3.2}, "Sn 5p": {"electrons_per_atom": 2.9, "centre_eV": null, "lower_mark_eV": null, "upper_mark_eV": -1.5}, "C 2p": {"electrons_per_atom": 3.4, "centre_eV": -3.57, "lower_mark_eV": -5.0, "upper_mark_eV": -2.5}}, "states_at_the_fermi_level_per_eV_per_atom": 0.57, "mean_states_per_eV_per_atom_in_ranges_from_the_fermi_level": {"−1.5 to 0 eV": 0.49, "−0.3 to 0 eV": 0.6, "0 to 0.3 eV": 0.61, "0 to 1.5 eV": 0.67}, "shares_at_the_fermi_level_percent": {"Ti 3d": 74, "Cu 3d": 3, "C 2p": 3, "Sn 5p": 3, "the rest": 16}, "states_at_the_fermi_level_per_eV_per_atom_of_its_element": {"Ti 3d": 0.85, "Cu 3d": 0.16, "Sn 5s": 0.015, "Sn 5p": 0.13, "C 2p": 0.075}}, "structure": {"cell": {"a": 3.099, "c": 13.359}, "sites": [["Ti", "2g", 0, 0, 0.3246], ["Ti", "2h", "1/3", "2/3", 0.1528], ["Cu", "1a", 0, 0, 0], ["Sn", "1d", "1/3", "2/3", 0.5], ["C", "2i", "2/3", "1/3", 0.2399]], "relaxed_in": "r²SCAN", "starting_structure": "a calculated one from the Open Quantum Materials Database"}, "ground_state": {"method": "r²SCAN", "program": "our DFT code", "energy_above_hull_meV_per_atom": 90, "magnetic_order": "ferromagnetic", "kind_of_order_is_decided_in_this_method": false}, "notes_on_the_results": {"notes": ["Part of Sn 5p lies far down, among the s bands, which pull its lower mark down to −8.7 eV, and can pull its centre too, which comes out at −3.73 eV, so neither is given as a value.", "Within 1.5 eV of the Fermi level the density of states, per eV and atom and averaged over about 0.1 eV, is highest (0.87) at +1.20 eV. Within 1.5 eV of the Fermi level it is lowest (0.24) at the lower end of that range.", "The remaining notes are on the crystal's structure and ground state.", "The magnetic order is undecided, since a rougher run with opposed spins, which are slight within the atomic spheres, ended near or below parallel spins and wasn't followed up. DFT often gives a metal weak moments that the real one lacks, so this one's may not be real."]}, "run_times": {"this_property": ["Our DFT code, r²SCAN single point with density of states, 2 runs (8 atoms, 2,880-point k-mesh for the density of states, spin-polarised): 60 s (1,600 k-points) and 72 s (507 k-points) on 16 vCPUs (Intel Xeon)."]}}